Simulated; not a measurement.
{"formula": "Li2ZnBr4", "space_group": "Pnma", "property": "band gap", "method": {"name": "HSE06, without phonons or spin–orbit coupling, but for the values that name the coupling", "program": "dft", "known_error": "In our tests on ten ionic halides to which it gave 4 to 6 eV, HSE06 was 1.1 to 2.6 eV narrower than the measured band gap."}, "notes": ["The change that spin–orbit coupling makes to the gap is from HSE06 made self-consistent with it."], "values": {"band_gap_eV": 5.15, "gap_type": "direct", "valence_top_at": "Γ", "conduction_bottom_at": "Γ", "least_direct_gap_eV": 5.15, "band_gap_with_spin_orbit_eV": 4.98, "least_direct_gap_with_spin_orbit_eV": 4.98}, "structure": {"cell": {"a": 13.609, "b": 7.878, "c": 6.465}, "sites": [["Li", "4a", 0, 0, 0], ["Li", "4c", 0.2335, 0.25, 0.5017], ["Zn", "4c", 0.4127, 0.25, 0.0909], ["Br", "4c", 0.0749, 0.25, 0.2505], ["Br", "4c", 0.4109, 0.25, 0.7228], ["Br", "8d", 0.1662, 0.5076, 0.7515]], "relaxed_in": "r²SCAN", "starting_structure": "a measured one from the Crystallography Open Database"}, "ground_state": {"method": "r²SCAN", "program": "dft", "energy_above_hull_meV_per_atom": 3, "band_gap_eV": 4.52, "magnetic_order": "none"}, "run_times": {"this_property": ["HSE06 single point with band energies (28 atoms, 8 k-points, bands at 4 k-points): 36 s on 16 vCPUs (AMD EPYC).", "r²SCAN+SOC single point with band energies (28 atoms, 12 k-points, with a search for the band edges over many further k-points): 17 s on 16 vCPUs (AMD EPYC).", "HSE06+SOC single point (28 atoms, 8 k-points): 72 s on 32 vCPUs (AMD EPYC).", "Together these used 53 vCPU-minutes."]}}